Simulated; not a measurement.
{"formula": "LiTi2O4", "space_group": "Fd-3m", "property": "sound speeds, the Debye temperature, and rough estimates of the thermal conductivity", "method": {"name": "Christoffel's equation for sound, starting from the crystal as relaxed in vdW-DF2", "program": "VASP 6.6.1", "run_in": "vdW-DF2", "by_quantity": ["Debye temperature, longitudinal speed of sound, transverse speed of sound: vdW-DF2, from the elastic constants"], "in_general": "The elastic constants, from strained cells in the ground state's own method, give the speeds and the Debye temperature. Cahill's model gives the conductivity of a glass, and Slack's formula a rough one for the crystal, with no scattering calculated and the anharmonicity guessed from Poisson's ratio. In our test on 51 measured crystals, with r²SCAN's elastic constants, Slack's was typically off by a factor of 2.6, either way. The ground state's own program gives the stresses. Our own scripts fit the elastic constants to them, and apply the published formulas."}, "values": {"longitudinal_sound_speed_of_a_polycrystal_in_km/s": 7.77, "shear_sound_speed_of_a_polycrystal_in_km/s": 4.37, "Debye_mean_of_the_sound_speeds_in_km/s": 4.84, "highest_sound_speed_in_any_direction_in_km/s": 8.12, "lowest_sound_speed_in_any_direction_in_km/s": 3.76, "acoustic_impedance_of_a_polycrystal_in_MRayl": 27.5, "Debye_temperature_from_the_elastic_constants_in_K": 644, "least_lattice_thermal_conductivity_at_300_K_by_Cahill's_model_in_W/(m_K)": 1.4, "lattice_thermal_conductivity_at_300_K_by_Slack's_formula_in_W/(m_K)": null}, "structure": {"origin_choice": 2, "cell": {"a": 8.556}, "sites": [["Li", "8a", 0.125, 0.125, 0.125], ["Ti", "16d", 0.5, 0.5, 0.5], ["O", "32e", 0.2624, 0.2624, 0.2624]], "relaxed_in": "vdW-DF2", "starting_structure": "a measured one from the Crystallography Open Database"}, "notes_on_the_results": {"notes": ["Sound, from the elastic constants by VASP's vdW-DF2: in a polycrystal 7.77 km/s lengthwise and 4.37 in shear, from a bulk modulus of 123 GPa, a shear modulus of 67.4 GPa and a density of 3.53 g/cm³. Its acoustic impedance is 27.5 MRayl.", "The three waves' speeds in km/s are 7.33, 4.83 and 4.83 along a. Over all directions they range from 3.76 to 8.12.", "Debye temperature: 644 K, from a mean speed of 4.84 km/s, which is over the single crystal's directions and weights the slowest waves most.", "Cahill's model gives 1.40 W/(m K) at 300 K for the conductivity that its lattice would have as a glass, which is roughly the least that it could have.", "In vdW-DF2 it is a metal, whose electrons carry and scatter heat, so Slack's estimate is left out."]}, "run_times": {"this_calculation": ["The learned potential PET-OMat, finite-difference Hessian to precondition DFT's relaxation, 2 runs (14 atoms): 10 s each on 4 vCPUs (AMD EPYC).", "VASP, vdW-DF2 relaxation in a fixed cell for the elastic constants, 2 runs (14 atoms, 10×10×10 k-mesh): 14 min (3 steps) and 18 min (4 steps) on 16 vCPUs (Intel Xeon).", "Together these used 8.6 vCPU-hours."]}}